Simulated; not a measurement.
{"formula": "Sr2Fe2P2N", "space_group": "C2/m", "property": "relaxed structure and formation energy", "method": {"name": "r²SCAN", "program": "dft", "known_error": "On compounds other than oxides and halides in our tests, it missed measured formation enthalpies by 0.06 eV per atom and volumes by 1.6% on average. Its competing phases and elements may have used one too. Put on one zero, their energies agreed within 0.13 meV per atom in nine of ten, but about one magnetic run in fifty ended in another state."}, "notes": ["A learned potential took the relaxation's first steps, and DFT finished it. No distortion of lower symmetry was looked for, except any that an order of spins or orbitals brings, so the crystal may be unstable against one.", "The hull is built from a list of measured and predicted phases of these elements, in the same method. Most of those were relaxed by a learned potential and then loosely by DFT, which in a few left the potential's cell as it was.", "In our tests the cohesive energies of 22 transition metals missed by 0.4 eV per atom on average, and a compound carries its elements' errors in proportion.", "Our list of phases has no other structure of this formula, so none was compared.", "Its gap is called direct or indirect in the zone of the magnetic cell, which is 4 times as large as the crystal's primitive cell and folds its bands.", "r²SCAN's large moments can open a gap in a chalcogenide or pnictide of Fe, Co or Ni that is really a metal, as FeSe is, though a real gap may also be over twice as wide.", "r²SCAN can choose the wrong magnetic order, or give one to a crystal that really has none."], "caution": "Some of these results are doubtful; see the notes after them.", "structure": {"cell": {"a": 11.197, "b": 3.865, "c": 7.058, "beta": 122.39}, "sites": [["Sr", "4i", 0.4461, 0, 0.698], ["Fe", "4i", 0.1843, 0, 0.069], ["P", "4i", 0.191, 0, 0.7409], ["N", "2a", 0, 0, 0]], "relaxed_in": "r²SCAN", "before_relaxation": {"source": "a calculated one from the Alexandria database", "space_group": "C2/m", "cell": {"a": 10.843, "b": 3.795, "c": 7.003, "beta": 123.3}, "sites": [["Sr", "4i", 0.4416, 0, 0.6875], ["Fe", "4i", 0.1831, 0, 0.0639], ["P", "4i", 0.1959, 0, 0.7569], ["N", "2a", 0, 0, 0]]}}, "values": {"formation_energy_eV_per_atom": -0.94, "energy_above_hull_meV_per_atom": 0, "cohesive_energy_eV_per_atom": 4.44, "band_gap_eV": 0.46, "gap_is_direct": false, "least_direct_gap_eV": 0.6, "density_g_per_cm3": 4.67, "volume_Å3_per_atom": 18.42, "magnetic_order": "antiferromagnetic", "kind_of_order_is_decided_in_this_method": true, "net_moment_μB_per_formula_unit": 0.0, "dimensions_of_bonding": 3, "is_polar": false, "nearest_neighbours_Å": {"Fe–N": 1.85, "Fe–P": 2.34, "Sr–N": 2.7}, "neighbours": {"Sr": "2 N at 2.70 Å (92° apart), 5 P (1 at 3.03, 2 at 3.23 and 2 at 3.25 Å) and 2 Fe at 3.20 Å [1 more P at 3.87 Å]", "Fe": "1 N at 1.85 Å, 3 P (2 at 2.34 and 1 at 2.36 Å) and 2 Fe at 2.90 Å [FeNP₃ tetrahedron, angles 104 to 113°]", "P": "3 Fe (2 at 2.34 and 1 at 2.36 Å) and 5 Sr (1 at 3.03, 2 at 3.23 and 2 at 3.25 Å)", "N": "2 Fe at 1.85 Å (180° apart) and 4 Sr at 2.70 Å"}, "shortest_distances_of_other_pairs_Å": {"Sr–Sr": 3.59}, "lowest_mixture_of_other_formulas": [{"formula": "SrFe2P2", "space_group": "I4/mmm", "share_of_atoms": 0.357, "formation_energy_eV_per_atom": -0.789, "structure_is_from": "the Materials Project"}, {"formula": "Sr2PN3", "space_group": "Cmce", "share_of_atoms": 0.286, "formation_energy_eV_per_atom": -1.204, "structure_is_by_analogy": true}, {"formula": "Sr5P4", "space_group": "Cmce", "share_of_atoms": 0.214, "formation_energy_eV_per_atom": -1.285, "structure_is_by_analogy": true}, {"formula": "Fe", "share_of_atoms": 0.143}], "energy_above_that_mixture_meV_per_atom": -38}, "notes_on_the_results": {"notes": ["Through its 5 P and 2 N, Sr shares faces with 3 Sr, edges with 5 Sr and 6 Fe, and corners with 6 Sr and 7 Fe. Through its 3 P and 1 N, Fe shares edges with 6 Sr and 2 Fe, and corners with 7 Sr and 3 Fe (Fe–N/P–Fe 111 to 180°).", "The formation energy is relative to fcc Sr (ferromagnetic in r²SCAN, unlike the real metal; the moments lower that metal by about 8 meV per Sr atom), ferromagnetic bcc Fe, black P (measured enthalpies usually start from red P or else from white P, which lies higher) and N₂ molecules.", "In its magnetic order, a distortion shifts atoms by up to 0.02 Å, which is averaged out in the structure that is given."]}, "run_times": {"relaxation_and_ground_state": ["The learned potential PET-OMat, first guess at the structure, which DFT may not use (7 atoms): 11 s on 4 vCPUs (AMD EPYC).", "r²SCAN single point, 3 runs (7 atoms): from 11 s (432 k-points, light settings) to 12 s (100 k-points, spin-polarised) on 4 vCPUs, summing to 34 s.", "r²SCAN single point, 40 runs (spin-polarised): from 9 s (14 atoms, 225 k-points, light settings) to 43 s (28 atoms, 120 k-points, light settings) on 16 vCPUs, summing to 11 min.", "r²SCAN relaxation, 7 runs (spin-polarised): from 15 s (7 atoms, 320 k-points, 6 steps) to 90 s (28 atoms, 90 k-points, 6 steps) on 16 vCPUs (AMD EPYC), summing to 5.4 min.", "r²SCAN single point with band energies, 3 runs (28 atoms, 96 k-points, spin-polarised): from 41 s (bands at 38 k-points) to 69 s (bands at 98 k-points) on 16 vCPUs (AMD EPYC), summing to 2.6 min.", "Together these used 5.0 vCPU-hours."]}}